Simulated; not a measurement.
{"material": "amorphous SiO₂/largely crystalline HfO₂ with an oxide layer of 50% La and 50% Li", "family": "dipole layers between amorphous silica and largely crystalline hafnia", "design": {"dopant": "La", "codopant": "Li", "share": 50}, "added_cations_1e14_per_cm2": {"La": 3.63, "Li": 3.63}, "method": "Learned potentials made this structure. NEP89 quenched the two films, and PET-MAD relaxed them, and then, with every mass set to 25 u, melted the middle of the stack at 5000 K, held it at 3200 K for 4.5 ps, cooled it to 1400 K in 9 ps and then to 100 K, and relaxed it. r²SCAN at 500 eV (PAW, Γ point, dipole correction) then relaxed it for up to 12 steps, towards 0.12 eV/Å. Atoms tagged 0 stayed where the potentials put them, and those tagged 2 moved as one body. The undoped stacks' and crystalline oxides' values were calculated beforehand in the DFT code, with the same PAW files. A threshold shift is the vacuum step of a blank, which is the same stack with a layer of HfO₂, less this stack's.", "check_against_measurements": "This method missed its check: for six elements, differences between mean shifts were 0.32 V off, where 0.25 was allowed and predicting no change gives 0.44. That supports a large change's direction, and not its size. The other quantities are unchecked. No measured shift was compared for Li.", "limits": "There is no silicon channel, gate metal or fixed charge, and the layer was put at the interface by hand. The potentials have no explicit long-range electrostatics. PET-MAD's energies favour large dipoles more than r²SCAN's do, so it probably exaggerates differences between layers. The slab's free faces can set its gap. The melt's height is fixed by an assumed volume for each oxide, which the added thickness mostly repeats.", "note": "This is one small glass. Its step scatters from glass to glass by 0.6 to 1.2 V, depending on the layer, so only the mean of many is a prediction. A state's shares are as the DFT code divides it among the atoms, and another division would give other shares.", "zero_of_the_shifts": "The blank only adds HfO₂ to HfO₂, which should shift nothing, yet its vacuum step lies 0.26 ± 0.05 V from that of the stack with no layer, for an unknown cause. So the zero of these shifts is unsure by about that much, and those from the blank were mostly more negative than the measured ones.", "threshold_shift_of_all_cells_V": {"mean": -0.989, "standard_error": 0.079, "cells": 128, "mean_from_the_stack_with_no_layer": -0.724}, "r2SCAN": {"vacuum_step_hafnia_less_silica_eV": -0.597, "slab_gap_eV": 3.585, "highest_filled_state_shares": {"O": 0.93, "Si": 0.04, "Hf": 0.0, "La": 0.0, "Li": 0.02}, "lowest_empty_state_shares": {"O": 0.57, "Si": 0.32, "Hf": 0.02, "La": 0.07, "Li": 0.02}, "threshold_shift_V": -1.789, "largest_force_left_eV_per_angstrom": 0.044, "dopants": {"La": {"effective_coordination_number": 5.42, "oxygen_bond_angstrom": 2.432, "share_of_its_oxygens_on_Si": 0.46, "share_of_its_oxygens_on_Hf": 0.62}, "Li": {"effective_coordination_number": 2.91, "oxygen_bond_angstrom": 1.924, "share_of_its_oxygens_on_Si": 0.67, "share_of_its_oxygens_on_Hf": 0.5}}, "Si_O_Si_bridges": 41, "oxygens_on_one_Si": 14, "O_O_bonds": 0}, "structure_from_the_learned_potentials": {"cell_angstrom": [10.5, 10.5, 29.0], "elements": "O Si Si Si O O O Si O O O Si Si O Si O Si Si Si O Si O O Si O O O Si Si O O O O O Si O O Si O O Si O O O O Si O O Si O O O O Si O Si O O O Si Si O O Si O O O O O O O O Hf O O Hf O O O O Hf O O Hf Hf O Hf O O O Hf O Hf O O O O O Hf O Hf O O O Hf O O Hf O O Hf Hf O O Hf O O O O Hf Hf O O O O Hf O Hf O O Hf O O O Hf O O O Hf O Hf O O Hf La O O O La Li O La O Li O O La Li O Li", "tags": "1110001111100100011011100101100111000101100000110010101100000111001000012121221112122112221111122121211122121111212222112211112222121122222211211111111111111111", "positions_angstrom": [[0.814, 5.131, 12.271], [4.335, 3.6, 11.769], [6.401, 7.314, 9.476], [1.159, 3.825, 6.267], [6.919, 7.622, 6.283], [6.469, 1.469, 6.504], [10.102, 4.179, 10.168], [0.406, 3.752, 11.553], [9.349, 8.314, 13.927], [6.301, 10.352, 10.525], [2.023, 8.896, 13.056], [8.874, 3.632, 6.593], [10.361, 4.846, 8.768], [7.682, 0.233, 17.892], [3.841, 4.795, 6.071], [1.033, 4.197, 7.854], [7.846, 0.888, 7.182], [7.832, 0.587, 10.355], [4.792, 9.684, 10.186], [4.77, 3.497, 5.672], [6.703, 5.426, 11.909], [9.482, 0.432, 10.449], [1.493, 10.348, 10.905], [8.081, 8.376, 7.167], [1.217, 0.791, 8.504], [5.105, 5.043, 11.992], [1.856, 8.238, 7.685], [7.059, 9.809, 16.645], [0.384, 10.484, 9.74], [8.982, 2.022, 6.886], [10.392, 9.069, 9.137], [1.484, 2.692, 11.166], [5.195, 8.14, 10.176], [7.019, 5.941, 13.392], [2.26, 1.358, 7.401], [3.602, 4.779, 7.67], [3.718, 9.927, 8.894], [8.141, 2.92, 12.417], [2.317, 4.683, 5.479], [7.69, 1.484, 11.711], [2.692, 8.534, 14.596], [7.567, 8.204, 8.726], [1.594, 2.268, 6.252], [10.159, 4.002, 5.641], [4.715, 6.122, 5.749], [6.066, 3.047, 6.555], [3.321, 3.627, 13.072], [3.971, 10.032, 11.545], [0.318, 7.854, 8.16], [0.245, 6.421, 8.934], [1.3, 8.715, 15.536], [8.157, 9.908, 6.626], [1.767, 8.841, 19.728], [4.162, 3.597, 8.613], [9.713, 3.078, 12.508], [3.156, 2.279, 14.007], [7.372, 3.883, 6.031], [3.384, 2.216, 8.214], [7.768, 0.681, 8.767], [3.17, 9.232, 7.518], [5.41, 7.195, 6.759], [3.882, 3.779, 10.175], [7.013, 6.42, 10.65], [2.443, 10.207, 12.207], [5.585, 6.609, 8.274], [2.811, 0.039, 6.625], [1.01, 5.277, 15.764], [9.612, 7.793, 7.04], [8.996, 4.578, 7.915], [4.389, 8.449, 6.827], [5.712, 3.369, 8.127], [5.091, 2.21, 11.875], [4.241, 0.062, 23.093], [2.22, 2.609, 15.27], [5.713, 0.063, 21.708], [5.826, 0.062, 19.08], [2.948, 8.819, 23.465], [8.233, 7.061, 21.513], [9.502, 2.15, 19.386], [8.801, 5.635, 15.192], [2.743, 0.191, 19.361], [8.236, 3.562, 21.514], [5.271, 5.036, 15.417], [4.241, 3.562, 23.095], [6.825, 5.315, 21.999], [2.456, 7.32, 17.691], [0.959, 1.484, 16.345], [5.708, 7.063, 21.705], [0.142, 1.812, 23.516], [0.141, 8.813, 23.518], [7.726, 3.545, 19.056], [7.082, 5.247, 19.901], [7.107, 4.487, 15.125], [7.933, 3.971, 16.948], [5.789, 3.385, 18.449], [2.988, 0.063, 21.507], [5.389, 8.811, 23.521], [4.303, 9.155, 19.35], [9.493, 3.562, 23.096], [0.232, 3.104, 17.231], [1.574, 5.317, 21.994], [7.036, 1.595, 19.92], [7.504, 4.086, 11.501], [9.777, 9.032, 19.212], [1.578, 1.814, 21.992], [0.457, 7.066, 21.703], [7.015, 9.1, 19.878], [6.828, 1.812, 22.001], [5.519, 10.14, 17.078], [2.286, 0.279, 17.416], [3.355, 7.338, 19.439], [0.758, 8.55, 17.734], [5.713, 3.563, 21.708], [9.538, 4.766, 18.866], [1.577, 8.815, 21.991], [0.462, 0.064, 21.702], [0.139, 5.314, 23.518], [5.386, 5.314, 23.521], [4.552, 1.796, 14.686], [0.724, 3.541, 19.246], [9.491, 7.063, 23.095], [8.239, 0.056, 21.515], [4.282, 5.647, 19.055], [4.329, 1.4, 19.455], [2.663, 3.512, 18.224], [8.868, 0.279, 19.521], [2.986, 3.565, 21.511], [9.496, 0.06, 23.094], [8.199, 5.315, 23.469], [8.202, 1.815, 23.47], [9.585, 9.818, 15.117], [2.946, 5.319, 23.464], [7.602, 8.304, 16.699], [1.582, 5.23, 19.947], [6.826, 8.813, 21.998], [2.981, 7.072, 21.509], [0.46, 3.565, 21.703], [2.949, 1.816, 23.464], [4.238, 7.064, 23.093], [5.389, 1.812, 23.521], [9.847, 5.014, 16.802], [1.563, 1.743, 19.923], [8.199, 8.812, 23.471], [4.185, 3.645, 19.457], [8.24, 7.179, 19.038], [10.252, 10.253, 16.997], [0.023, 0.94, 14.676], [7.375, 2.901, 13.861], [3.172, 5.23, 16.502], [4.542, 5.903, 13.8], [2.594, 1.012, 13.12], [5.797, 0.591, 13.38], [7.562, 10.421, 15.2], [2.512, 1.916, 10.07], [3.959, 9.49, 14.729], [10.089, 6.991, 17.45], [0.448, 6.548, 13.877], [7.911, 7.312, 14.64], [2.991, 6.932, 14.537], [4.013, 0.216, 16.126]]}, "structure_after_r2SCAN": {"cell_angstrom": [10.5, 10.5, 29.0], "elements": "O Si Si Si O O O Si O O O Si Si O Si O Si Si Si O Si O O Si O O O Si Si O O O O O Si O O Si O O Si O O O O Si O O Si O O O O Si O Si O O O Si Si O O Si O O O O O O O O Hf O O Hf O O O O Hf O O Hf Hf O Hf O O O Hf O Hf O O O O O Hf O Hf O O O Hf O O Hf O O Hf Hf O O Hf O O O O Hf Hf O O O O Hf O Hf O O Hf O O O Hf O O O Hf O Hf O O Hf La O O O La Li O La O Li O O La Li O Li", "tags": "1110001111100100011011100101100111000101100000110010101100000111001000012121221112122112221111122121211122121111212222112211112222121122222211211111111111111111", "positions_angstrom": [[0.93, 5.063, 12.141], [4.376, 3.648, 11.719], [6.407, 7.319, 9.464], [1.159, 3.825, 6.267], [6.919, 7.622, 6.283], [6.469, 1.469, 6.504], [10.086, 4.14, 10.142], [0.432, 3.686, 11.49], [9.534, 8.308, 13.768], [6.33, 10.346, 10.525], [2.1, 8.902, 12.982], [8.874, 3.632, 6.593], [10.361, 4.846, 8.768], [7.794, 0.347, 17.669], [3.841, 4.795, 6.071], [1.033, 4.197, 7.854], [7.846, 0.888, 7.182], [7.85, 0.594, 10.35], [4.821, 9.689, 10.169], [4.77, 3.497, 5.672], [6.76, 5.442, 11.853], [9.491, 0.426, 10.454], [1.52, 10.308, 10.868], [8.081, 8.376, 7.167], [1.217, 0.791, 8.504], [5.164, 5.075, 11.925], [1.856, 8.238, 7.685], [7.176, 9.896, 16.447], [0.39, 10.49, 9.736], [8.982, 2.022, 6.886], [10.392, 9.069, 9.137], [1.426, 2.565, 11.054], [5.21, 8.142, 10.181], [7.043, 6.03, 13.313], [2.26, 1.358, 7.401], [3.602, 4.779, 7.67], [3.718, 9.927, 8.894], [8.178, 2.931, 12.391], [2.317, 4.683, 5.479], [7.704, 1.512, 11.684], [2.805, 8.596, 14.509], [7.567, 8.204, 8.726], [1.594, 2.268, 6.252], [10.159, 4.002, 5.641], [4.715, 6.122, 5.749], [6.066, 3.047, 6.555], [3.328, 3.658, 12.974], [4.004, 10.067, 11.508], [0.318, 7.854, 8.16], [0.245, 6.421, 8.934], [1.422, 8.787, 15.435], [8.157, 9.908, 6.626], [1.915, 8.932, 19.562], [4.162, 3.597, 8.613], [9.75, 3.079, 12.495], [3.183, 2.329, 13.919], [7.372, 3.883, 6.031], [3.384, 2.216, 8.214], [7.768, 0.681, 8.767], [3.17, 9.232, 7.518], [5.41, 7.195, 6.759], [3.852, 3.818, 10.155], [7.072, 6.431, 10.602], [2.48, 10.231, 12.158], [5.585, 6.609, 8.274], [2.811, 0.039, 6.625], [1.144, 5.355, 15.606], [9.612, 7.793, 7.04], [8.996, 4.578, 7.915], [4.389, 8.449, 6.827], [5.712, 3.369, 8.127], [5.126, 2.255, 11.783], [4.389, 0.165, 22.903], [2.226, 2.654, 15.149], [5.861, 0.166, 21.518], [5.956, 0.167, 18.876], [3.096, 8.922, 23.275], [8.381, 7.164, 21.323], [9.636, 2.221, 19.21], [8.938, 5.663, 15.002], [2.873, 0.287, 19.182], [8.384, 3.665, 21.324], [5.417, 5.168, 15.35], [4.389, 3.665, 22.905], [6.973, 5.418, 21.809], [2.604, 7.426, 17.528], [0.985, 1.524, 16.209], [5.856, 7.166, 21.515], [0.29, 1.915, 23.326], [0.289, 8.916, 23.328], [7.867, 3.63, 18.901], [7.216, 5.349, 19.718], [7.217, 4.55, 15.05], [8.06, 4.061, 16.824], [5.924, 3.47, 18.302], [3.136, 0.166, 21.317], [5.537, 8.914, 23.331], [4.446, 9.257, 19.161], [9.641, 3.665, 22.906], [0.324, 3.182, 17.064], [1.722, 5.42, 21.804], [7.174, 1.678, 19.729], [7.565, 4.105, 11.467], [9.916, 9.106, 19.066], [1.726, 1.917, 21.802], [0.605, 7.168, 21.513], [7.177, 9.229, 19.675], [6.976, 1.915, 21.811], [5.634, 10.197, 16.872], [2.371, 0.349, 17.25], [3.51, 7.439, 19.264], [0.893, 8.628, 17.598], [5.861, 3.666, 21.518], [9.67, 4.862, 18.698], [1.725, 8.918, 21.801], [0.61, 0.167, 21.512], [0.288, 5.417, 23.328], [5.534, 5.417, 23.331], [4.582, 1.888, 14.613], [0.854, 3.634, 19.07], [9.639, 7.166, 22.905], [8.387, 0.159, 21.325], [4.4, 5.739, 18.858], [4.457, 1.492, 19.256], [2.796, 3.598, 18.056], [8.983, 0.35, 19.318], [3.134, 3.668, 21.321], [9.644, 0.163, 22.904], [8.347, 5.418, 23.279], [8.35, 1.918, 23.28], [9.671, 9.811, 14.978], [3.094, 5.422, 23.274], [7.785, 8.412, 16.491], [1.713, 5.335, 19.756], [6.974, 8.916, 21.808], [3.129, 7.175, 21.319], [0.608, 3.668, 21.513], [3.097, 1.918, 23.274], [4.386, 7.167, 22.904], [5.538, 1.915, 23.331], [9.986, 5.1, 16.624], [1.703, 1.833, 19.735], [8.347, 8.915, 23.281], [4.315, 3.728, 19.294], [8.383, 7.253, 18.856], [10.335, 10.308, 16.855], [0.076, 0.946, 14.53], [7.414, 2.943, 13.825], [3.318, 5.332, 16.39], [4.824, 6.125, 13.77], [2.639, 1.046, 13.047], [5.788, 0.615, 13.325], [7.654, 10.473, 14.976], [2.621, 1.86, 10.083], [4.054, 9.583, 14.593], [10.216, 7.081, 17.268], [0.645, 6.574, 13.689], [8.097, 7.301, 14.452], [3.161, 7.012, 14.436], [4.068, 0.31, 16.022]]}, "run_times": ["melt and quench of 2 cells with the learned potential PET-MAD, 64 runs (160 atoms): 3,018 to 5,734 s each on 4 vCPUs (AMD EPYC, Intel Xeon).", "r²SCAN relaxation, 128 runs (160 atoms): 147 to 932 s each on 16 vCPUs (AMD EPYC, Intel Xeon).", "HSE06 single point, 4 runs (160 atoms): 391 to 880 s each on 16 vCPUs (AMD EPYC, Intel Xeon)."]}